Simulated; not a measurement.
{"formula": "KNa2Ag3P2", "space_group": "R-3m", "property": "Bader charges", "method": {"name": "r²SCAN, with Bader's analysis of the density", "program": "our DFT code", "known_error": "In our tests on over 100 crystals, our DFT code's and VASP's mean charges of an element differed by 0.01 e in the median, and by about 0.3 e at most, in perchlorates, where our DFT code's match a calculation with all the electrons."}, "notes": ["A Bader charge is not an oxidation state: in a salt it's usually smaller, and in an alloy it also counts how the atoms share the space.", "Our own script averages the atoms' charges, and gives any maximum of the density on a bond between two like atoms of a non-metal or metalloid to those atoms."], "values": {"mean_charges_e": {"K": 0.78, "Na": 0.84, "Ag": -0.12, "P": -1.05}, "mean_basin_volumes_Å3": {"K": 22.1, "Na": 10.6, "Ag": 24.5, "P": 34.1}}, "structure": {"cell": {"a": 5.671, "c": 19.927}, "sites": [["K", "3a", 0, 0, 0], ["Na", "6c", 0, 0, 0.4057], ["Ag", "9d", 0.5, 0, 0.5], ["P", "6c", 0, 0, 0.2587]], "relaxed_in": "r²SCAN", "starting_structure": "a calculated one, made by putting other elements into a structure from the Materials Project or the Crystallography Open Database and relaxing it with the learned potential PET-OMat"}, "ground_state": {"method": "r²SCAN", "program": "our DFT code", "energy_above_hull_meV_per_atom": 0, "magnetic_order": "none"}, "notes_on_the_results": {"notes": ["The remaining notes are on the crystal's structure and ground state.", "At its size, the gap in r²SCAN is typically 20 to 40% too narrow, by our tests, and can be under half the real one."]}, "run_times": {"this_property": ["Our DFT code, r²SCAN single point with Bader charges (8 atoms, 245 k-points): 20 s on 4 vCPUs (Intel Xeon)."]}}